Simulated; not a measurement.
{"pair": "Br–Re", "atomic_numbers": [35, 75], "series": ["Short-range repulsion between Br and another atom", "Short-range repulsion between Re and another atom"], "about": "The energy of two neutral atoms as they're pushed together, over that of the separate atoms in the same method. It sets how an ion scatters and slows in plasma etching, sputtering and implantation. Each value is that of the lowest electronic state found with the nuclei at rest. A real collision can be too fast to stay in that state, and can eject electrons, and in a solid the neighbours change the last few eV.", "method": "All-electron calculations in PySCF, spin-unrestricted, with scalar relativity (spin-free X2C), Gaussian nuclei, density fitting and no spin–orbit coupling. The basis is Dyall's uncontracted all-electron triple-zeta one, to which we added even-tempered diffuse functions, and d and f functions in its gaps. It has no counterpoise correction. Of the functionals, r²SCAN is the main one, and only ωB97M-V has a term for dispersion.", "search": "At each distance r²SCAN searched the spins and the numbers of filled σ, π, δ and φ orbitals, in the like double-zeta basis, with real orbitals and the symmetry C2v. It moved one electron at a time, tried the neighbouring distances' configurations and orbitals, and tried opposite spins on the two atoms. The other methods ranked up to twelve of its configurations within 2 eV of its lowest, in that basis. Its own lowest few and each of theirs were then run in the triple-zeta basis, where each method gives its lowest. They all start from r²SCAN's orbitals, so they can miss a state that it puts higher or lacks, as where Hartree–Fock would part the two spins further, or slide into another of the same symmetry. No solution's stability was tested, so one may be a saddle point, and too high. For each free atom, up to eight within 2 eV were run in every method. A d-block atom was also run from every high-spin filling of its s and d orbitals, and of their hybrids. Under about 100 eV, Hartree–Fock then made a like search of its own for the pair, and gives the lower of its two results. MP2 and CCSD(T) weren't run on that search's states.", "correlated_methods": "CCSD(T) is unrestricted MP2 in the triple-zeta basis, plus the difference between CCSD(T) and MP2 in the double-zeta one, without its highest empty orbitals. For the pair it's the lowest over the configurations that are lowest in r²SCAN, ωB97M-V or MP2. A run with an amplitude over 0.6 has broken down, and isn't counted, for the pair or for an atom. CCSD(T) also needs the same Hartree–Fock determinant in both bases. So under 100 eV it isn't given where a jump in the difference between their MP2 correlation energies suggests otherwise, as at about 0.2% of points. MP2 and CCSD(T) correlate the outer 14 of the 110 electrons, and are given only at distances where a gap still lies between those and the rest. In MP2 tests of four heavy pairs that freeze shallow shells, that raised the repulsion by up to 4% at 20 to 110 eV, and by up to 16% at a few eV.", "formulas": "ZBL, Kr–C and Molière aren't calculations of this pair. They're the general screened Coulomb formulas that simulators of sputtering and implantation use, with the last two on Firsov's screening length, as in SDTrimSP's manual (Mutzke et al., report IPP 2019-02).", "numerical_checks": "A sample of 89 pairs was searched again, about twice as widely. Atoms with open d shells are the hardest to search, and there is one such atom in 39 of those pairs, and two in 14. Of the sample's 1845 distances, the second search was over 0.05 eV lower at 5 (at worst by 0.08 eV, for Mg–La at 2.2 Å, or 4% of its energy of 2.11 eV), and the first at 4 (at worst by 0.12 eV, for Br–Zr at 2 Å, or 7.1% of its energy of -1.67 eV). At 24 test geometries of 12 pairs, a much finer grid, exact integrals on the same density, and dropping fewer nearly dependent functions each moved r²SCAN's repulsion by at most 0.004 eV, and at most 0.7%.", "lab_check": "This sort of pair hasn't been checked against measurements, which we have only for pairs of noble gases. Pairs of noble gases missed our check against 26 curves of 14 pairs, which were fitted to the scattering of fast beams between 1954 and 1974, and mostly come from one review (Leonas, Sov. Phys. Usp. 15, 266 (1973)). At the middles of those curves, from 0.4 to 78 eV, r²SCAN's closest approach is off by a mean 5.4% (the mark was 5%, the signed mean is +3.7% and the worst 13%), CCSD(T)'s by 5.4% and the ZBL formula's by 9.7%. In its changes between pairs, of a mean 0.61 Å, r²SCAN is off by 21% (the mark was a third), with the right sign in 219 of the 222 over 0.1 Å.", "doubts": ["All the methods lack spin–orbit coupling, which is strong in Re. In rough tests of six pairs with W, Pt, Pb or Bi (smeared r²SCAN without spin, in the double-zeta basis), it raised the repulsion by 8 to 48% at 2 to 5 eV, and moved it by up to 5% near 35 eV, and by at most 0.6% over 200 eV. So the last few eV are probably too low, and the free atom's spin needn't be the real one's.", "Some of these results are doubtful; see the notes after them."], "free_atoms_in_r²SCAN": {"Br": {"spin": 1, "highest_filled_level_eV": -7.75}, "Re": {"spin": 5, "highest_filled_level_eV": -4.91}}, "energies_eV": [{"distance_Å": 0.35, "r²SCAN": 8955.3, "LDA": 8935.5, "PBE0": 8949.8, "ωB97M-V": 8954.9, "Hartree–Fock": 8958.8, "ZBL": 9902.6, "Kr–C": 8972.6, "Molière": 10206.1}, {"distance_Å": 0.4, "r²SCAN": 6127.7, "LDA": 6111.4, "PBE0": 6124.1, "ωB97M-V": 6128.4, "Hartree–Fock": 6133.4, "ZBL": 6820.0, "Kr–C": 6125.6, "Molière": 7288.3}, {"distance_Å": 0.45, "r²SCAN": 4324.0, "LDA": 4310.5, "PBE0": 4321.5, "ωB97M-V": 4324.9, "Hartree–Fock": 4330.3, "ZBL": 4829.9, "Kr–C": 4295.1, "Molière": 5315.0}, {"distance_Å": 0.5, "r²SCAN": 3094.7, "LDA": 3083.1, "PBE0": 3093.0, "ωB97M-V": 3096.0, "Hartree–Fock": 3101.7, "MP2": 3098.0, "CCSD(T)": 3098.9, "ZBL": 3498.8, "Kr–C": 3078.8, "Molière": 3936.1}, {"distance_Å": 0.6, "r²SCAN": 1617.7, "LDA": 1609.7, "PBE0": 1616.8, "ωB97M-V": 1618.7, "Hartree–Fock": 1621.7, "MP2": 1617.3, "CCSD(T)": 1618.5, "ZBL": 1935.1, "Kr–C": 1667.5, "Molière": 2230.7}, {"distance_Å": 0.7, "r²SCAN": 906.0, "LDA": 899.9, "PBE0": 905.7, "ωB97M-V": 907.1, "Hartree–Fock": 910.1, "MP2": 905.6, "CCSD(T)": 906.8, "ZBL": 1128.2, "Kr–C": 952.4, "Molière": 1303.4}, {"distance_Å": 0.8, "r²SCAN": 540.4, "LDA": 535.2, "PBE0": 540.4, "ωB97M-V": 541.5, "Hartree–Fock": 545.5, "MP2": 541.0, "CCSD(T)": 542.1, "ZBL": 684.1, "Kr–C": 565.2, "Molière": 778.0}, {"distance_Å": 0.9, "r²SCAN": 334.0, "LDA": 329.5, "PBE0": 334.2, "ωB97M-V": 335.2, "Hartree–Fock": 340.0, "MP2": 335.3, "CCSD(T)": 336.4, "ZBL": 427.9, "Kr–C": 344.8, "Molière": 471.9}, {"distance_Å": 1.0, "r²SCAN": 210.5, "LDA": 206.6, "PBE0": 210.8, "ωB97M-V": 211.7, "Hartree–Fock": 216.8, "MP2": 211.8, "CCSD(T)": 213.0, "ZBL": 274.8, "Kr–C": 214.7, "Molière": 289.8}, {"distance_Å": 1.1, "r²SCAN": 133.8, "LDA": 130.0, "PBE0": 134.2, "ωB97M-V": 135.2, "Hartree–Fock": 140.6, "MP2": 134.7, "CCSD(T)": 136.0, "ZBL": 180.5, "Kr–C": 135.7, "Molière": 179.8}, {"distance_Å": 1.2, "r²SCAN": 84.83, "LDA": 81.46, "PBE0": 85.15, "ωB97M-V": 86.05, "Hartree–Fock": 91.65, "MP2": 85.43, "CCSD(T)": 86.7, "ZBL": 121.0, "Kr–C": 86.79, "Molière": 112.5}, {"distance_Å": 1.3, "r²SCAN": 53.92, "LDA": 50.89, "PBE0": 54.2, "ωB97M-V": 54.99, "Hartree–Fock": 60.27, "MP2": 54.29, "CCSD(T)": 55.47, "ZBL": 82.63, "Kr–C": 56.02, "Molière": 70.85}, {"distance_Å": 1.4, "r²SCAN": 34.14, "LDA": 31.38, "PBE0": 34.38, "ωB97M-V": 35.07, "Hartree–Fock": 39.62, "MP2": 34.36, "CCSD(T)": 35.41, "ZBL": 57.4, "Kr–C": 36.42, "Molière": 44.9}, {"distance_Å": 1.5, "r²SCAN": 21.11, "LDA": 18.83, "PBE0": 21.44, "ωB97M-V": 22.07, "Hartree–Fock": 25.55, "MP2": 21.52, "CCSD(T)": 22.42, "ZBL": 40.48, "Kr–C": 23.82, "Molière": 28.6}, {"distance_Å": 1.6, "r²SCAN": 12.35, "LDA": 10.53, "PBE0": 12.5, "ωB97M-V": 13.03, "Hartree–Fock": 16.19, "MP2": 12.91, "CCSD(T)": 13.5, "ZBL": 28.95, "Kr–C": 15.66, "Molière": 18.3}, {"distance_Å": 1.8, "r²SCAN": 2.53, "LDA": 1.102, "PBE0": 2.7, "ωB97M-V": 3.116, "Hartree–Fock": 5.771, "MP2": 3.032, "CCSD(T)": 3.448, "ZBL": 15.35, "Kr–C": 6.849, "Molière": 7.574}, {"distance_Å": 2.0, "r²SCAN": -1.421, "LDA": -2.555, "PBE0": -1.248, "ωB97M-V": -0.939, "Hartree–Fock": 0.847, "MP2": -0.917, "CCSD(T)": -0.692, "ZBL": 8.457, "Kr–C": 3.035, "Molière": 3.174}, {"distance_Å": 2.2, "r²SCAN": -2.701, "LDA": -3.617, "PBE0": -2.53, "ωB97M-V": -2.303, "Hartree–Fock": -1.503, "MP2": -2.139, "CCSD(T)": -2.061, "ZBL": 4.801, "Kr–C": 1.359, "Molière": 1.344}], "closest_approach": {"about": "The turning point of a head-on collision with that energy in the centre-of-mass frame, by interpolating each method's energies.", "values": [{"energy_eV": 1, "distance_Å": {"r²SCAN": 1.857, "LDA": 1.804, "PBE0": 1.864, "ωB97M-V": 1.88, "Hartree–Fock": 1.991, "MP2": 1.877, "CCSD(T)": 1.893, "ZBL": 2.794, "Kr–C": 2.277, "Molière": 2.269}, "formulas'_errors_in_%_of_r²SCAN's_distance": {"ZBL": 50.5, "Kr–C": 22.6, "Molière": 22.2}, "of_the_methods_but_Hartree–Fock": {"spread_in_%_of_r²SCAN's_distance": 4.8, "against_ZBL": "all stop the atoms closer together"}}, {"energy_eV": 3, "distance_Å": {"r²SCAN": 1.785, "LDA": 1.741, "PBE0": 1.79, "ωB97M-V": 1.804, "Hartree–Fock": 1.894, "MP2": 1.801, "CCSD(T)": 1.815, "ZBL": 2.373, "Kr–C": 2.003, "Molière": 2.013}, "formulas'_errors_in_%_of_r²SCAN's_distance": {"ZBL": 32.9, "Kr–C": 12.2, "Molière": 12.8}, "of_the_methods_but_Hartree–Fock": {"spread_in_%_of_r²SCAN's_distance": 4.1, "against_ZBL": "all stop the atoms closer together"}}, {"energy_eV": 10, "distance_Å": {"r²SCAN": 1.635, "LDA": 1.608, "PBE0": 1.637, "ωB97M-V": 1.645, "Hartree–Fock": 1.7, "MP2": 1.644, "CCSD(T)": 1.652, "ZBL": 1.943, "Kr–C": 1.708, "Molière": 1.737}, "formulas'_errors_in_%_of_r²SCAN's_distance": {"ZBL": 18.8, "Kr–C": 4.5, "Molière": 6.2}, "of_the_methods_but_Hartree–Fock": {"spread_in_%_of_r²SCAN's_distance": 2.7, "against_ZBL": "all stop the atoms closer together"}}, {"energy_eV": 30, "distance_Å": {"r²SCAN": 1.428, "LDA": 1.409, "PBE0": 1.43, "ωB97M-V": 1.434, "Hartree–Fock": 1.464, "MP2": 1.429, "CCSD(T)": 1.437, "ZBL": 1.589, "Kr–C": 1.446, "Molière": 1.489}, "formulas'_errors_in_%_of_r²SCAN's_distance": {"ZBL": 11.3, "Kr–C": 1.3, "Molière": 4.3}, "of_the_methods_but_Hartree–Fock": {"spread_in_%_of_r²SCAN's_distance": 1.9, "against_ZBL": "all stop the atoms closer together"}}, {"energy_eV": 100, "distance_Å": {"r²SCAN": 1.164, "LDA": 1.156, "PBE0": 1.165, "ωB97M-V": 1.167, "Hartree–Fock": 1.179, "MP2": 1.165, "CCSD(T)": 1.168, "ZBL": 1.249, "Kr–C": 1.168, "Molière": 1.225}, "formulas'_errors_in_%_of_r²SCAN's_distance": {"ZBL": 7.4, "Kr–C": 0.4, "Molière": 5.3}, "of_the_methods_but_Hartree–Fock": {"spread_in_%_of_r²SCAN's_distance": 1.0, "against_ZBL": "all stop the atoms closer together"}}, {"energy_eV": 300, "distance_Å": {"r²SCAN": 0.923, "LDA": 0.92, "PBE0": 0.923, "ωB97M-V": 0.924, "Hartree–Fock": 0.927, "MP2": 0.924, "CCSD(T)": 0.925, "ZBL": 0.98, "Kr–C": 0.929, "Molière": 0.993}, "formulas'_errors_in_%_of_r²SCAN's_distance": {"ZBL": 6.2, "Kr–C": 0.7, "Molière": 7.6}, "of_the_methods_but_Hartree–Fock": {"spread_in_%_of_r²SCAN's_distance": 0.5, "against_ZBL": "all stop the atoms closer together"}}, {"energy_eV": 1000, "distance_Å": {"r²SCAN": 0.682, "LDA": 0.681, "PBE0": 0.682, "ωB97M-V": 0.682, "Hartree–Fock": 0.683, "MP2": 0.682, "CCSD(T)": 0.682, "ZBL": 0.723, "Kr–C": 0.691, "Molière": 0.751}, "formulas'_errors_in_%_of_r²SCAN's_distance": {"ZBL": 6.1, "Kr–C": 1.3, "Molière": 10.1}, "of_the_methods_but_Hartree–Fock": {"spread_in_%_of_r²SCAN's_distance": 0.2, "against_ZBL": "all stop the atoms closer together"}}, {"energy_eV": 3000, "distance_Å": {"r²SCAN": 0.505, "LDA": 0.504, "PBE0": 0.505, "ωB97M-V": 0.505, "Hartree–Fock": 0.505, "MP2": 0.505, "CCSD(T)": 0.505, "ZBL": 0.525, "Kr–C": 0.504, "Molière": 0.547}, "formulas'_errors_in_%_of_r²SCAN's_distance": {"ZBL": 4.0, "Kr–C": -0.1, "Molière": 8.4}, "of_the_methods_but_Hartree–Fock": {"spread_in_%_of_r²SCAN's_distance": 0.1, "against_ZBL": "all stop the atoms closer together"}}]}, "momentum_transfer_cross_section": {"about": "The classical scattering integral of 1 − cos θ over the impact area, at that energy in the centre-of-mass frame, by our own quadrature. A calculated curve counts only where it's positive, so the pair's attraction is left out. The nuclear stopping is the energy that the moving atom loses to one at rest, integrated over the impact area, and so is that area times half its loss in a head-on collision. It's for the elements' mean masses, and leaves out electronic stopping.", "values": [{"energy_eV": 100, "area_Å²": {"r²SCAN": 4.88, "LDA": 4.8, "PBE0": 4.89, "ωB97M-V": 4.91, "Hartree–Fock": 5.05, "MP2": 4.89, "CCSD(T)": 4.92, "ZBL": 5.65, "Kr–C": 4.87, "Molière": 5.29}, "formulas'_errors_in_%_of_r²SCAN's_area": {"ZBL": 15.8, "Kr–C": -0.2, "Molière": 8.4}, "nuclear_stopping": {"Br on Re": {"energy_in_the_laboratory_eV": 143, "eV_Å²": {"r²SCAN": 293.0, "ZBL": 340.0}}, "Re on Br": {"energy_in_the_laboratory_eV": 333, "eV_Å²": {"r²SCAN": 683.0, "ZBL": 791.0}}}}, {"energy_eV": 300, "area_Å²": {"r²SCAN": 3.16, "LDA": 3.14, "PBE0": 3.16, "ωB97M-V": 3.17, "Hartree–Fock": 3.2, "MP2": 3.17, "CCSD(T)": 3.18, "ZBL": 3.54, "Kr–C": 3.17, "Molière": 3.57}, "formulas'_errors_in_%_of_r²SCAN's_area": {"ZBL": 12.1, "Kr–C": 0.2, "Molière": 12.8}, "nuclear_stopping": {"Br on Re": {"energy_in_the_laboratory_eV": 429, "eV_Å²": {"r²SCAN": 570.0, "ZBL": 638.0}}, "Re on Br": {"energy_in_the_laboratory_eV": 999, "eV_Å²": {"r²SCAN": 1330.0, "ZBL": 1490.0}}}}, {"energy_eV": 1000, "area_Å²": {"r²SCAN": 1.78, "LDA": 1.77, "PBE0": 1.78, "ωB97M-V": 1.78, "Hartree–Fock": 1.78, "MP2": 1.78, "CCSD(T)": 1.78, "ZBL": 1.99, "Kr–C": 1.82, "Molière": 2.12}, "formulas'_errors_in_%_of_r²SCAN's_area": {"ZBL": 12.1, "Kr–C": 2.1, "Molière": 19.4}, "nuclear_stopping": {"Br on Re": {"energy_in_the_laboratory_eV": 1429, "eV_Å²": {"r²SCAN": 1070.0, "ZBL": 1200.0}}, "Re on Br": {"energy_in_the_laboratory_eV": 3330, "eV_Å²": {"r²SCAN": 2490.0, "ZBL": 2790.0}}}}, {"energy_eV": 3000, "area_Å²": {"r²SCAN": 0.989, "LDA": 0.987, "PBE0": 0.989, "ωB97M-V": 0.99, "Hartree–Fock": 0.99, "MP2": 0.989, "CCSD(T)": 0.989, "ZBL": 1.09, "Kr–C": 1.0, "Molière": 1.19}, "formulas'_errors_in_%_of_r²SCAN's_area": {"ZBL": 10.2, "Kr–C": 1.3, "Molière": 20.2}, "nuclear_stopping": {"Br on Re": {"energy_in_the_laboratory_eV": 4287, "eV_Å²": {"r²SCAN": 1780.0, "ZBL": 1970.0}}, "Re on Br": {"energy_in_the_laboratory_eV": 9991, "eV_Å²": {"r²SCAN": 4150.0, "ZBL": 4580.0}}}}]}, "electronic_states": {"about": "In r²SCAN. The screening is the energy as a share of the bare nuclei's repulsion. The spin is the excess of electrons with one spin over those with the other, or 2S. Where S² is well over S(S + 1), the determinant mixes several spin states, and its spin needn't be the true ground state's. Other methods' spins are given where their lowest configuration's differs. A dipole is positive if the second atom's end is. The next configuration's energy is over the lowest's, and is given only where one that was run lies within 1 eV. It has to differ in its numbers of σ, π, δ or φ electrons, or of doubly filled orbitals.", "values": [{"distance_Å": 0.35, "screening": 0.0829, "electrons": "40 σ, 46 π, 20 δ, 4 φ", "spin": 2, "S²": 2.01, "highest_filled_level_eV": -3.65, "dipole_D": -1.41, "starts_tried": 15}, {"distance_Å": 0.4, "screening": 0.0648, "electrons": "40 σ, 46 π, 20 δ, 4 φ", "spin": 2, "S²": 2.01, "highest_filled_level_eV": -4.23, "dipole_D": 0.43, "starts_tried": 14}, {"distance_Å": 0.45, "screening": 0.0515, "electrons": "40 σ, 46 π, 20 δ, 4 φ", "spin": 2, "S²": 2.02, "highest_filled_level_eV": -4.13, "dipole_D": 0.16, "next_configuration_eV": 0.59, "starts_tried": 15}, {"distance_Å": 0.5, "screening": 0.0409, "electrons": "40 σ, 46 π, 20 δ, 4 φ", "spin": 2, "S²": 2.05, "highest_filled_level_eV": -4.59, "dipole_D": -3.87, "next_configuration_eV": 1.0, "starts_tried": 14}, {"distance_Å": 0.6, "screening": 0.0257, "electrons": "40 σ, 46 π, 20 δ, 4 φ", "spin": 2, "S²": 2.02, "highest_filled_level_eV": -4.37, "dipole_D": -3.68, "next_configuration_eV": 0.91, "starts_tried": 12}, {"distance_Å": 0.7, "screening": 0.0168, "electrons": "40 σ, 46 π, 20 δ, 4 φ", "spin": 2, "S²": 2.01, "highest_filled_level_eV": -4.44, "dipole_D": -3.07, "next_configuration_eV": 0.88, "starts_tried": 12}, {"distance_Å": 0.8, "screening": 0.0114, "electrons": "40 σ, 46 π, 20 δ, 4 φ", "spin": 2, "S²": 2.01, "highest_filled_level_eV": -4.56, "dipole_D": -2.48, "next_configuration_eV": 0.84, "starts_tried": 12}, {"distance_Å": 0.9, "screening": 0.00795, "electrons": "40 σ, 46 π, 20 δ, 4 φ", "spin": 2, "S²": 2.01, "highest_filled_level_eV": -4.61, "dipole_D": -1.69, "next_configuration_eV": 0.82, "starts_tried": 14}, {"distance_Å": 1.0, "screening": 0.00557, "electrons": "40 σ, 46 π, 20 δ, 4 φ", "spin": 2, "S²": 2.03, "highest_filled_level_eV": -4.53, "dipole_D": -0.94, "next_configuration_eV": 0.33, "starts_tried": 16}, {"distance_Å": 1.1, "screening": 0.00389, "electrons": "42 σ, 44 π, 20 δ, 4 φ", "spin": 0, "S²": 0.0, "highest_filled_level_eV": -3.99, "dipole_D": -1.94, "spin_in_other_methods": {"Hartree–Fock": 2}, "next_configuration_eV": 0.18, "starts_tried": 19}, {"distance_Å": 1.2, "screening": 0.00269, "electrons": "42 σ, 44 π, 20 δ, 4 φ", "spin": 0, "S²": 0.0, "highest_filled_level_eV": -5.13, "dipole_D": -1.34, "starts_tried": 12}, {"distance_Å": 1.3, "screening": 0.00185, "electrons": "42 σ, 44 π, 20 δ, 4 φ", "spin": 0, "S²": 0.0, "highest_filled_level_eV": -4.3, "dipole_D": -0.89, "next_configuration_eV": 0.82, "starts_tried": 16}, {"distance_Å": 1.4, "screening": 0.00126, "electrons": "42 σ, 44 π, 20 δ, 4 φ", "spin": 0, "S²": 0.0, "highest_filled_level_eV": -3.82, "dipole_D": -0.66, "spin_in_other_methods": {"Hartree–Fock": 4}, "next_configuration_eV": 0.22, "starts_tried": 19}, {"distance_Å": 1.5, "screening": 0.000838, "electrons": "42 σ, 45 π, 19 δ, 4 φ", "spin": 2, "S²": 2.01, "highest_filled_level_eV": -4.07, "dipole_D": -0.19, "spin_in_other_methods": {"LDA": 0, "Hartree–Fock": 4, "MP2": 0, "CCSD(T)": 0}, "next_configuration_eV": 0.26, "starts_tried": 17}, {"distance_Å": 1.6, "screening": 0.000523, "electrons": "42 σ, 46 π, 18 δ, 4 φ", "spin": 4, "S²": 6.03, "highest_filled_level_eV": -4.64, "dipole_D": 0.41, "next_configuration_eV": 0.13, "starts_tried": 20}, {"distance_Å": 1.8, "screening": 0.00012, "electrons": "42 σ, 46 π, 18 δ, 4 φ", "spin": 4, "S²": 6.04, "highest_filled_level_eV": -4.79, "dipole_D": 0.65, "next_configuration_eV": 0.8, "starts_tried": 17}, {"distance_Å": 2.0, "screening": -7.52e-05, "electrons": "42 σ, 46 π, 18 δ, 4 φ", "spin": 4, "S²": 6.03, "highest_filled_level_eV": -4.68, "dipole_D": 1.04, "spin_in_other_methods": {"Hartree–Fock": 6}, "next_configuration_eV": 0.74, "starts_tried": 16}, {"distance_Å": 2.2, "screening": -0.000157, "electrons": "42 σ, 46 π, 18 δ, 4 φ", "spin": 4, "S²": 6.03, "highest_filled_level_eV": -4.71, "dipole_D": 1.59, "spin_in_other_methods": {"Hartree–Fock": 6, "MP2": 6}, "next_configuration_eV": 0.1, "starts_tried": 21}]}, "convergence_with_the_basis": [{"distance_Å": 0.5, "r²SCAN_eV": {"double_zeta": 3121.2, "triple_zeta": 3094.7, "quadruple_zeta": 3090.6}, "triple_over_quadruple_in_%": 0.1}, {"distance_Å": 0.9, "r²SCAN_eV": {"double_zeta": 338.1, "triple_zeta": 334.0, "quadruple_zeta": 332.0}, "triple_over_quadruple_in_%": 0.6}, {"distance_Å": 1.4, "r²SCAN_eV": {"double_zeta": 34.75, "triple_zeta": 34.14, "quadruple_zeta": 33.86}, "triple_over_quadruple_in_%": 0.8}, {"distance_Å": 1.8, "r²SCAN_eV": {"double_zeta": 2.605, "triple_zeta": 2.53, "quadruple_zeta": 2.488}, "triple_over_quadruple_in_%": 1.7}], "against_VASP": {"about": "How close VASP's PAW files can come. These are other runs than those above: r²SCAN without spin and with Fermi smearing of 0.3 eV, for the pair and its atoms, so that both codes treat spin and occupations alike. The values are free energies. VASP had its PBE-made files, a cubic box of 11 Å and the stated cutoff. Its error is against PySCF with all electrons, and includes those of its frozen cores, its overlapping spheres, its cutoff and its box, and that of PySCF's basis. The box's reached 3.5% in tests with Cs, at 3 eV. VASP's error is given as a percentage only where the all-electron repulsion is over 3 eV. A null is a run that didn't converge or finish, as VASP's may not where its spheres overlap far.", "values": [{"distance_Å": 1.1, "all_electrons_eV": 130.9, "VASP_eV": {"Br and Re at 400 eV": 87.14, "Br and Re_pv at 400 eV": 101.2, "Br_GW and Re_sv_GW at 900 eV": 118.5}, "error_in_%": {"Br and Re at 400 eV": -33.4, "Br and Re_pv at 400 eV": -22.7, "Br_GW and Re_sv_GW at 900 eV": -9.5}}, {"distance_Å": 1.2, "all_electrons_eV": 82.11, "VASP_eV": {"Br and Re at 400 eV": 63.67, "Br and Re_pv at 400 eV": 69.55, "Br_GW and Re_sv_GW at 900 eV": 77.05}, "error_in_%": {"Br and Re at 400 eV": -22.5, "Br and Re_pv at 400 eV": -15.3, "Br_GW and Re_sv_GW at 900 eV": -6.2}}, {"distance_Å": 1.3, "all_electrons_eV": 51.12, "VASP_eV": {"Br and Re at 400 eV": 44.65, "Br and Re_pv at 400 eV": 46.65, "Br_GW and Re_sv_GW at 900 eV": 49.08}, "error_in_%": {"Br and Re at 400 eV": -12.7, "Br and Re_pv at 400 eV": -8.7, "Br_GW and Re_sv_GW at 900 eV": -4.0}}, {"distance_Å": 1.4, "all_electrons_eV": 31.17, "VASP_eV": {"Br and Re at 400 eV": 29.65, "Br and Re_pv at 400 eV": 30.08, "Br_GW and Re_sv_GW at 900 eV": 30.34}, "error_in_%": {"Br and Re at 400 eV": -4.9, "Br and Re_pv at 400 eV": -3.5, "Br_GW and Re_sv_GW at 900 eV": -2.7}}, {"distance_Å": 1.5, "all_electrons_eV": 18.17, "VASP_eV": {"Br and Re at 400 eV": 18.27, "Br and Re_pv at 400 eV": 18.25, "Br_GW and Re_sv_GW at 900 eV": 17.83}, "error_in_%": {"Br and Re at 400 eV": 0.5, "Br and Re_pv at 400 eV": 0.4, "Br_GW and Re_sv_GW at 900 eV": -1.9}}, {"distance_Å": 1.6, "all_electrons_eV": 9.679, "VASP_eV": {"Br and Re at 400 eV": 10.08, "Br and Re_pv at 400 eV": 10.0, "Br_GW and Re_sv_GW at 900 eV": 9.542}, "error_in_%": {"Br and Re at 400 eV": 4.2, "Br and Re_pv at 400 eV": 3.3, "Br_GW and Re_sv_GW at 900 eV": -1.4}}, {"distance_Å": 1.8, "all_electrons_eV": 0.623, "VASP_eV": {"Br and Re at 400 eV": 0.832, "Br and Re_pv at 400 eV": 0.805, "Br_GW and Re_sv_GW at 900 eV": 0.593}}, {"distance_Å": 2.0, "all_electrons_eV": -2.886, "VASP_eV": {"Br and Re at 400 eV": -2.815, "Br and Re_pv at 400 eV": -2.824, "Br_GW and Re_sv_GW at 900 eV": -2.905}}, {"distance_Å": 2.2, "all_electrons_eV": -3.906, "VASP_eV": {"Br and Re at 400 eV": -3.875, "Br and Re_pv at 400 eV": -3.877, "Br_GW and Re_sv_GW at 900 eV": -3.915}}, {"distance_Å": 2.4, "all_electrons_eV": -3.848, "VASP_eV": {"Br and Re at 400 eV": -3.827, "Br and Re_pv at 400 eV": -3.824, "Br_GW and Re_sv_GW at 900 eV": -3.846}}]}, "notes_on_the_results": {"doubts": ["At 2.2 Å a coupled-cluster amplitude is over 0.25, so one determinant describes the pair poorly, and MP2 and CCSD(T) are less sure there."]}, "run_times": ["a free atom's levels in PySCF, in r²SCAN and then Hartree–Fock, to choose its frozen core, 2 runs (1 atoms): 5 to 19 s each on 16 vCPUs (AMD EPYC).", "all-electron runs of a free atom in PySCF: a search of its configurations in r²SCAN, and then LDA, PBE0, ωB97M-V, Hartree–Fock, MP2 and CCSD(T), 2 runs (1 atoms): 47 to 161 s each on 16 vCPUs (AMD EPYC).", "all-electron runs of the pair at each distance in PySCF: a search of its configurations in r²SCAN, and then LDA, PBE0, ωB97M-V, Hartree–Fock, MP2 and CCSD(T) (2 atoms): 5,480 s on 32 vCPUs (Intel Xeon).", "a search of the pair's configurations, in all-electron Hartree–Fock in PySCF (2 atoms): 1,774 s on 32 vCPUs (AMD EPYC).", "all-electron runs of a free atom in PySCF, from each high-spin filling of its s and d orbitals: r²SCAN, LDA, PBE0, ωB97M-V, Hartree–Fock, MP2 and CCSD(T) (1 atoms): 150 s on 16 vCPUs (AMD EPYC).", "all-electron r²SCAN single points without spin in PySCF, of the pair and its atoms (2 atoms): 254 s on 16 vCPUs (AMD EPYC)."]}